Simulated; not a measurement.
{"material": "amorphous SiO₂/largely crystalline HfO₂ with an oxide layer of 50% In and 50% Nb, at 10.9×10¹⁴ cations/cm²", "family": "thinner and thicker dipole layers between amorphous silica and largely crystalline hafnia", "design": {"dopant": "Nb", "codopant": "In", "share": 50, "cations": 12}, "added_cations_1e14_per_cm2": {"In": 5.44, "Nb": 5.44}, "method": "Learned potentials made this structure. NEP89 quenched the two films, and PET-MAD relaxed them, and then, with every mass set to 25 u, melted the middle of the stack at 5000 K, held it at 3200 K for 4.5 ps, cooled it to 1400 K in 9 ps and then to 100 K, and relaxed it. r²SCAN at 500 eV (PAW, Γ point, dipole correction) then relaxed it for up to 12 steps, towards 0.12 eV/Å. Atoms tagged 0 stayed where the potentials put them, and those tagged 2 moved as one body. The undoped stacks' and crystalline oxides' values were calculated beforehand in the DFT code, with the same PAW files. A threshold shift is the vacuum step of a blank, which is the same stack with a layer of HfO₂, less this stack's. The blank's layer has as many cations as this one. What HSE06 adds to the blank is taken from a blank with eight. No cell was tested for whether bonds still join the silica to the hafnia.", "check_against_measurements": "At this dose the method failed its check. With La, Al and Y, mean shifts from the blank were 0.37 V off, where predicting no shift gives 0.29, though the three came out in the measured order. From the stack with no layer, which wasn't the check's zero, they were 0.20 V off. The measured values were interpolated or scaled from other doses, and the other elements and quantities are unchecked at this one. No measured shift was compared for In. No measured shift was compared for Nb.", "limits": "There is no silicon channel, gate metal or fixed charge, and the layer was put at the interface by hand. The potentials have no explicit long-range electrostatics. PET-MAD's energies favour large dipoles more than r²SCAN's do, so it probably exaggerates differences between layers. The slab's free faces can set its gap. The melt's height is fixed by an assumed volume for each oxide, which the added thickness mostly repeats.", "note": "This is one small glass. Its step scatters from glass to glass by 0.6 to 1.2 V, depending on the layer, so only the mean of many is a prediction. A state's shares are as the DFT code divides it among the atoms, and another division would give other shares.", "zero_of_the_shifts": "The blank only adds HfO₂ to HfO₂, which should shift nothing, yet its vacuum step lies 0.41 ± 0.05 V from that of the stack with no layer, for an unknown cause. So the zero of these shifts is unsure by about that much, and those from the blank were mostly more negative than the measured ones. This layer's mean shift is negative from the blank and positive from the stack with no layer, so the calculation doesn't show which way it moves a threshold.", "threshold_shift_of_all_cells_V": {"mean": -0.185, "standard_error": 0.071, "cells": 127, "mean_from_the_stack_with_no_layer": 0.226}, "r2SCAN": {"vacuum_step_hafnia_less_silica_eV": -2.043, "slab_gap_eV": 3.082, "highest_filled_state_shares": {"O": 0.95, "Si": 0.04, "Hf": 0.0, "Nb": 0.0, "In": 0.01}, "lowest_empty_state_shares": {"O": 0.51, "Si": 0.02, "Hf": 0.03, "Nb": 0.1, "In": 0.34}, "threshold_shift_V": 0.097, "largest_force_left_eV_per_angstrom": 0.095, "dopants": {"In": {"effective_coordination_number": 4.84, "oxygen_bond_angstrom": 2.151, "share_of_its_oxygens_on_Si": 0.32, "share_of_its_oxygens_on_Hf": 0.36}, "Nb": {"effective_coordination_number": 4.34, "oxygen_bond_angstrom": 1.905, "share_of_its_oxygens_on_Si": 0.27, "share_of_its_oxygens_on_Hf": 0.27}}, "Si_O_Si_bridges": 41, "oxygens_on_one_Si": 14, "O_O_bonds": 0}, "structure_from_the_learned_potentials": {"cell_angstrom": [10.5, 10.5, 31.0], "elements": "O O O O O Si O Si O O O O Si O Si O Si O Si O O O O Si O Si Si Si O Si O O O Si O Si Si O Si Si O O Si O O Si O Si O O O O O O O Si Si O O O O Si O O O O O O Si O O Si O O O O Hf O Hf Hf Hf Hf O O O O O O O Hf O O O O O O Hf O Hf Hf O O O O O O Hf O O O O Hf O Hf O O O Hf O Hf O O O O Hf O O O O O Hf Hf Hf O O Hf Hf O O Hf O Hf Hf Hf Nb O O O Nb O O O O In O O O O O In In In O O Nb O O In O O O Nb Nb O O O O Nb O In", "tags": "111010001010100110011111111010010001111111010010001100111010000001000010112111222221212221211121221211112122112121212222221122122212111112112112111111111111111111111111111111111111", "positions_angstrom": [[5.08, 0.435, 10.885], [2.579, 7.69, 10.093], [5.085, 6.917, 10.517], [7.817, 4.798, 8.165], [8.192, 9.592, 14.093], [1.522, 1.25, 6.414], [5.402, 3.393, 7.908], [4.64, 0.647, 6.545], [7.568, 0.499, 11.075], [2.52, 8.545, 5.594], [4.129, 4.267, 9.961], [1.077, 5.396, 6.895], [4.828, 10.307, 9.433], [9.558, 6.74, 8.126], [8.636, 4.002, 7.009], [9.622, 0.965, 9.63], [3.632, 7.128, 11.21], [3.071, 0.876, 6.3], [10.462, 2.067, 8.768], [5.953, 0.567, 13.249], [0.238, 9.831, 14.503], [7.58, 6.943, 9.781], [3.074, 8.035, 14.905], [1.826, 2.521, 16.316], [8.814, 2.796, 11.346], [9.42, 0.159, 13.978], [6.293, 10.396, 11.842], [1.106, 8.886, 6.311], [0.192, 4.118, 12.529], [4.436, 5.568, 5.913], [0.708, 10.421, 5.851], [0.514, 3.071, 9.975], [4.964, 9.688, 5.912], [10.241, 6.297, 6.707], [1.336, 2.779, 5.808], [7.063, 9.104, 15.168], [4.012, 4.298, 11.567], [9.041, 1.609, 14.784], [4.442, 7.837, 13.952], [8.976, 1.196, 11.122], [3.184, 5.692, 11.822], [9.452, 5.152, 10.304], [2.011, 4.146, 6.441], [9.753, 0.586, 12.437], [1.316, 8.785, 7.938], [4.153, 4.334, 8.393], [3.391, 3.012, 12.252], [5.995, 3.208, 6.384], [0.04, 7.7, 5.929], [4.352, 5.691, 7.534], [1.21, 1.051, 16.068], [7.498, 7.642, 15.897], [7.597, 3.036, 6.278], [9.241, 5.176, 6.039], [3.196, 10.118, 9.51], [10.058, 3.842, 11.068], [6.368, 7.89, 10.303], [9.753, 3.099, 7.75], [6.555, 8.757, 11.701], [5.626, 4.54, 5.519], [3.855, 8.33, 7.833], [4.02, 8.399, 6.203], [4.667, 7.1, 5.467], [5.421, 1.825, 5.78], [1.115, 1.322, 7.959], [5.892, 9.065, 9.268], [2.792, 3.655, 7.794], [5.012, 0.698, 8.13], [2.661, 8.774, 8.855], [3.067, 4.83, 5.399], [5.564, 4.434, 12.168], [8.626, 5.834, 9.095], [2.213, 0.295, 21.955], [7.506, 2.883, 19.877], [2.183, 2.014, 25.6], [9.305, 6.355, 18.055], [3.841, 9.527, 21.418], [5.716, 8.272, 21.642], [7.433, 8.412, 25.173], [2.181, 5.825, 24.078], [0.432, 8.413, 25.175], [0.433, 3.161, 25.175], [7.433, 6.938, 23.785], [9.231, 0.33, 21.936], [0.432, 9.663, 23.59], [7.525, 0.332, 20.121], [0.433, 1.69, 23.785], [5.684, 7.267, 25.599], [0.433, 4.413, 23.592], [5.681, 6.776, 20.255], [9.18, 9.706, 25.546], [4.26, 7.84, 17.252], [2.073, 3.032, 21.374], [3.853, 8.15, 12.47], [9.181, 2.014, 25.599], [9.234, 3.032, 21.707], [3.933, 8.411, 25.176], [7.431, 1.689, 23.785], [5.857, 1.707, 19.931], [5.682, 5.825, 24.077], [8.038, 4.717, 13.932], [6.277, 6.399, 18.209], [5.659, 5.536, 21.94], [5.489, 0.338, 21.684], [2.182, 7.265, 25.601], [0.399, 5.576, 20.025], [5.681, 0.576, 24.074], [9.182, 7.265, 25.6], [3.481, 5.158, 16.388], [2.106, 8.276, 21.616], [3.93, 4.411, 23.594], [0.473, 9.572, 21.449], [7.432, 9.662, 23.589], [2.265, 6.752, 20.285], [3.93, 9.661, 23.592], [2.186, 5.508, 21.94], [2.18, 9.706, 25.549], [2.182, 0.576, 24.076], [0.433, 6.94, 23.786], [9.182, 0.577, 24.074], [5.682, 2.016, 25.6], [5.682, 4.457, 25.551], [3.674, 0.026, 16.508], [9.24, 5.584, 21.978], [7.432, 3.161, 25.175], [3.932, 1.689, 23.786], [3.977, 5.506, 20.044], [3.932, 6.938, 23.789], [7.43, 4.412, 23.592], [2.179, 4.456, 25.552], [7.455, 4.151, 21.515], [9.182, 5.826, 24.076], [7.43, 9.399, 21.513], [4.011, 2.538, 19.912], [0.165, 3.047, 19.525], [2.06, 1.804, 19.731], [3.962, 4.049, 21.457], [9.182, 4.455, 25.548], [9.222, 8.314, 21.677], [9.183, 1.611, 20.159], [5.683, 9.707, 25.548], [0.397, 4.192, 21.497], [9.171, 6.826, 20.307], [3.932, 3.161, 25.176], [1.99, 10.008, 15.271], [3.138, 2.664, 15.378], [8.811, 1.18, 18.128], [0.346, 8.127, 19.653], [6.204, 4.741, 13.912], [0.608, 3.634, 16.036], [7.549, 8.201, 19.722], [5.602, 8.8, 14.537], [5.551, 10.262, 18.694], [10.291, 4.392, 17.941], [6.196, 5.034, 15.989], [9.414, 9.011, 17.303], [7.492, 5.655, 20.198], [0.435, 0.494, 19.986], [5.736, 3.02, 21.622], [4.668, 3.451, 16.584], [9.796, 3.583, 14.266], [7.741, 2.021, 16.605], [5.082, 6.342, 14.02], [3.081, 10.476, 19.548], [2.796, 6.797, 16.546], [5.939, 2.363, 17.719], [1.988, 6.559, 18.277], [4.273, 1.732, 13.549], [2.25, 2.669, 17.878], [1.827, 8.986, 17.198], [5.647, 3.064, 14.601], [0.276, 7.912, 17.643], [7.447, 6.023, 16.935], [2.891, 0.192, 13.897], [7.016, 10.287, 16.288], [8.479, 4.137, 16.856], [0.826, 6.84, 16.122], [3.954, 9.566, 18.022], [3.947, 8.072, 19.847], [7.693, 9.795, 18.216]]}, "structure_after_r2SCAN": {"cell_angstrom": [10.5, 10.5, 31.0], "elements": "O O O O O Si O Si O O O O Si O Si O Si O Si O O O O Si O Si Si Si O Si O O O Si O Si Si O Si Si O O Si O O Si O Si O O O O O O O Si Si O O O O Si O O O O O O Si O O Si O O O O Hf O Hf Hf Hf Hf O O O O O O O Hf O O O O O O Hf O Hf Hf O O O O O O Hf O O O O Hf O Hf O O O Hf O Hf O O O O Hf O O O O O Hf Hf Hf O O Hf Hf O O Hf O Hf Hf Hf Nb O O O Nb O O O O In O O O O O In In In O O Nb O O In O O O Nb Nb O O O O Nb O In", "tags": "111010001010100110011111111010010001111111010010001100111010000001000010112111222221212221211121221211112122112121212222221122122212111112112112111111111111111111111111111111111111", "positions_angstrom": [[5.118, 0.447, 10.875], [2.558, 7.652, 10.051], [5.085, 6.887, 10.447], [7.817, 4.798, 8.165], [8.28, 9.617, 13.896], [1.522, 1.25, 6.414], [5.402, 3.393, 7.908], [4.64, 0.647, 6.545], [7.624, 0.413, 11.02], [2.52, 8.545, 5.594], [4.104, 4.281, 9.954], [1.077, 5.396, 6.895], [4.832, 10.308, 9.43], [9.558, 6.74, 8.126], [8.636, 4.002, 7.009], [9.593, 0.952, 9.549], [3.634, 7.109, 11.138], [3.071, 0.876, 6.3], [10.462, 2.067, 8.768], [6.062, 0.574, 13.205], [0.309, 9.846, 14.36], [7.588, 6.94, 9.78], [3.13, 8.057, 14.732], [1.985, 2.503, 16.141], [8.77, 2.777, 11.282], [9.508, 0.19, 13.825], [6.342, 10.37, 11.798], [1.106, 8.886, 6.311], [0.151, 4.104, 12.522], [4.436, 5.568, 5.913], [0.708, 10.421, 5.851], [0.502, 3.041, 9.996], [4.964, 9.688, 5.912], [10.241, 6.297, 6.707], [1.336, 2.779, 5.808], [7.134, 9.143, 14.947], [4.007, 4.306, 11.551], [9.126, 1.623, 14.629], [4.507, 7.857, 13.8], [8.988, 1.187, 11.042], [3.196, 5.704, 11.824], [9.446, 5.144, 10.3], [2.011, 4.146, 6.441], [9.858, 0.602, 12.295], [1.316, 8.785, 7.938], [4.153, 4.334, 8.393], [3.401, 3.016, 12.237], [5.995, 3.208, 6.384], [0.04, 7.7, 5.929], [4.352, 5.691, 7.534], [1.336, 1.054, 15.906], [7.607, 7.667, 15.616], [7.597, 3.036, 6.278], [9.241, 5.176, 6.039], [3.208, 10.097, 9.544], [10.026, 3.825, 11.064], [6.363, 7.874, 10.269], [9.753, 3.099, 7.75], [6.549, 8.722, 11.677], [5.626, 4.54, 5.519], [3.855, 8.33, 7.833], [4.02, 8.399, 6.203], [4.667, 7.1, 5.467], [5.421, 1.825, 5.78], [1.115, 1.322, 7.959], [5.89, 9.065, 9.259], [2.792, 3.655, 7.794], [5.012, 0.698, 8.13], [2.661, 8.774, 8.855], [3.067, 4.83, 5.399], [5.57, 4.422, 12.114], [8.626, 5.834, 9.095], [2.334, 0.339, 21.695], [7.645, 2.942, 19.631], [2.299, 2.04, 25.352], [9.404, 6.35, 17.815], [3.964, 9.559, 21.176], [5.836, 8.293, 21.386], [7.549, 8.438, 24.925], [2.297, 5.852, 23.83], [0.548, 8.439, 24.928], [0.549, 3.187, 24.927], [7.549, 6.965, 23.537], [9.345, 0.358, 21.681], [0.548, 9.689, 23.343], [7.637, 0.387, 19.894], [0.549, 1.716, 23.538], [5.8, 7.293, 25.351], [0.549, 4.439, 23.345], [5.789, 6.805, 20.011], [9.296, 9.732, 25.299], [4.346, 7.806, 17.048], [2.186, 3.068, 21.155], [3.894, 8.186, 12.339], [9.297, 2.04, 25.351], [9.366, 3.056, 21.457], [4.049, 8.438, 24.929], [7.547, 1.715, 23.537], [5.997, 1.756, 19.695], [5.798, 5.851, 23.829], [8.069, 4.899, 13.785], [6.472, 6.564, 17.971], [5.765, 5.563, 21.691], [5.621, 0.351, 21.476], [2.298, 7.291, 25.354], [0.493, 5.592, 19.78], [5.797, 0.602, 23.827], [9.298, 7.291, 25.353], [3.558, 5.137, 16.186], [2.228, 8.308, 21.378], [4.046, 4.437, 23.346], [0.582, 9.588, 21.209], [7.548, 9.688, 23.342], [2.378, 6.782, 20.048], [4.046, 9.688, 23.344], [2.303, 5.546, 21.687], [2.296, 9.733, 25.302], [2.298, 0.602, 23.828], [0.549, 6.966, 23.538], [9.298, 0.603, 23.826], [5.798, 2.042, 25.352], [5.798, 4.483, 25.304], [3.803, 0.008, 16.282], [9.355, 5.611, 21.733], [7.548, 3.187, 24.928], [4.048, 1.715, 23.539], [4.098, 5.519, 19.783], [4.048, 6.964, 23.541], [7.546, 4.438, 23.344], [2.295, 4.482, 25.304], [7.585, 4.186, 21.269], [9.298, 5.852, 23.829], [7.547, 9.445, 21.276], [4.132, 2.54, 19.736], [0.31, 3.059, 19.264], [2.193, 1.802, 19.542], [4.088, 4.071, 21.219], [9.298, 4.481, 25.301], [9.345, 8.334, 21.47], [9.311, 1.644, 19.895], [5.799, 9.733, 25.301], [0.514, 4.215, 21.262], [9.28, 6.866, 20.086], [4.048, 3.187, 24.929], [2.074, 10.001, 15.071], [3.294, 2.639, 15.201], [8.891, 1.218, 17.876], [0.468, 8.142, 19.436], [6.264, 4.77, 13.822], [0.818, 3.656, 15.898], [7.708, 8.256, 19.513], [5.656, 8.824, 14.378], [5.666, 10.24, 18.5], [10.445, 4.43, 17.709], [6.265, 5.048, 15.9], [9.507, 9.014, 17.084], [7.6, 5.698, 19.961], [0.552, 0.508, 19.746], [5.876, 3.055, 21.381], [4.756, 3.46, 16.462], [9.79, 3.701, 14.307], [7.781, 2.024, 16.341], [5.12, 6.363, 13.925], [3.205, 10.48, 19.319], [2.896, 6.783, 16.332], [6.05, 2.37, 17.567], [2.05, 6.533, 18.041], [4.388, 1.737, 13.448], [2.484, 2.639, 17.683], [1.94, 9.0, 17.026], [5.852, 3.034, 14.541], [0.383, 7.933, 17.413], [7.583, 6.097, 16.681], [2.967, 0.195, 13.712], [7.075, 10.298, 16.089], [8.704, 4.149, 16.444], [0.914, 6.884, 15.89], [4.074, 9.564, 17.799], [4.048, 8.081, 19.611], [7.799, 9.824, 17.993]]}, "run_times": ["melt and quench of 2 cells with the learned potential PET-MAD, 64 runs (180 atoms): 2,372 to 5,645 s each on 4 vCPUs (AMD EPYC, Intel Xeon).", "r²SCAN relaxation, 128 runs (180 atoms): 135 to 1,018 s each on 16 vCPUs (AMD EPYC, Intel Xeon).", "HSE06 single point, 4 runs (180 atoms): 771 to 895 s each on 16 vCPUs (AMD EPYC)."]}